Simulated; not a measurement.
{"formula": "GeTe", "space_group": "R3m", "property": "point defect", "of": {"defect": "Sb on Te's site"}, "method": {"name": "r²SCAN+rVV10 supercell at one k-point, searched from several starting structures in PBEsol, corrected for its size, and set against HSE06's band edges, with the energies of the states that are stable or nearly so from a larger supercell of 100 atoms", "program": "VASP 6.6.1, with our DFT code for the band edges and the permittivity, and pydefect 0.10.1 for the correction", "known_error": "Twenty-four acceptors' levels were 0.26 eV from measured ones on average, and mostly too deep; formation energies were 0.5 eV off for Schottky and Frenkel pairs, nearly all in halides, and a like calculation of neutral oxygen vacancies was 0.8 eV off; those tests had no larger supercell, with which 21 acceptors' error fell from 0.22 to 0.16 eV."}, "notes": ["Charges from +1 to −1 were calculated, in a supercell of 50 atoms whose images lie 10.8 Å apart. There, at one mean-value k-point, away from Γ, VASP relaxed 14 defect structures with PBEsol, and then, with r²SCAN+rVV10, the best at each charge that the defect held. A relaxation stops, often at its first step in the second functional, once it is predicted to gain under 4 meV more in the first or 8 meV in the second, and that gain is counted. One that runs out of steps may have up to 50 meV left. The size correction (after Kumagai and Oba) uses a static permittivity of 39 to 104 by axis.", "Only the nearest neighbours are listed, so longer bonds may be left out.", "The remaining notes are on the crystal's structure and ground state.", "A real form can lie above another if it is made at high pressure or temperature. DFT can also misrank two forms, as r²SCAN puts rutile above anatase, and hcp Co above bcc.", "Without spin–orbit coupling, a narrow gap in r²SCAN+rVV10 of a compound of Sb, Te, Hg or Tl can be too wide as well as too narrow."], "caution": "The crystal's structure or ground state is in some doubt; see the notes after the results.", "structure": {"cell": {"a": 4.172, "c": 10.81}, "sites": [["Ge", "3a", 0, 0, 0], ["Te", "3a", 0, 0, 0.4677]], "relaxed_in": "r²SCAN+rVV10", "starting_structure": "a calculated one from the Materials Project"}, "values": {"host_band_gap_eV": 0.73, "stable_charges": [0, -1], "transition_levels": [{"charges": "0/-1", "above_valence_band_eV": 0.0, "below_conduction_band_eV": 0.72, "kind": "shallow acceptor"}], "formation_energy_with_fermi_level_at_valence_band_top_eV": {"0": 0.79, "-1": 0.79}, "formation_energy_with_fermi_level_in_mid_gap_eV": 0.43, "growth_for_these_energies": {"favours_the_defect": "most", "chemical_potentials_from_elements_at_0_K_eV": {"Sb": -0.27, "Te": -0.09}, "in_equilibrium_with": ["elemental Ge", "solid GeSbTe₃ (structure by analogy)"]}}, "ground_state": {"method": "r²SCAN+rVV10", "program": "our DFT code", "energy_above_hull_meV_per_atom": 24, "magnetic_order": "none"}, "notes_on_the_results": {"notes": ["Aligned by the mean electrostatic potential, HSE06's valence-band top lies 0.09 eV below r²SCAN+rVV10's, and its conduction-band bottom 0.12 eV above r²SCAN+rVV10's, whose gap is 0.52 eV with the supercell's settings. These values leave out spin–orbit coupling, which narrows the ground state's gap by 0.08 eV. Unless it is said below, a deep level stays put while those edges move, so its depth changes by that edge's shift.", "With r²SCAN+rVV10, VASP also relaxed the states that are stable or nearly so in a larger supercell, of 100 atoms whose images lie 14.0 Å apart, and corrected them likewise. That changed their energies by +0.04 eV at −1. The results include those changes, while the structures and any other state's energy are the first cell's. Counting from the valence-band top, the first cell alone gave (0/−1) shallow, under 0.01 eV from the valence-band top by a hydrogen-like model.", "The level (0/−1) is shallow: no deeper state of its hole was found by a search that began in PBEsol, and a hydrogen-like model with a calculated band mass of 0.18 free-electron masses binds it by under 0.01 eV.", "At a charge of −1, it has 6 Ge at 2.76 to 3.06 Å, where Te had 6 Ge at 2.81 to 3.23 Å.", "The remaining notes are on the crystal's structure and ground state.", "The crystal lies 24 meV per atom above another structure of this formula, one from Alexandria in space group R-3m, whose strongest bonds, judged by their lengths, form layers."]}, "run_times": {"this_property": ["Our DFT code, r²SCAN single point, 2 runs (2 atoms): 4 s (9×9×9 k-mesh) and 7 s (196 k-points) on 4 vCPUs (Intel Xeon).", "Our DFT code, r²SCAN single point with band energies, 4 runs (2 atoms): from 4 s (432 k-points, bands at 45 k-points) to 12 s (432 k-points, bands at 249 k-points) on 4 vCPUs, summing to 24 s.", "Our DFT code, HSE06 single point with band energies (2 atoms, 7×7×7 k-mesh, bands at 8 k-points): 24 s on 16 vCPUs (AMD EPYC).", "Our DFT code, r²SCAN DFPT Γ-point phonons, permittivity and Born charges with their ground state (2 atoms, 9×9×9 k-mesh, 18×18×18 k-mesh for the density and further k-points of its own for the field's response): 2.0 min on 4 vCPUs (AMD EPYC).", "pydefect, finite-size charge corrections, 14 runs: 2 to 3 s each on 4 vCPUs (Intel Xeon), summing to 29 s.", "Its runs, timed or not, include those on the perfect crystal, and any on an element, but not those behind its hull of competing phases."]}}